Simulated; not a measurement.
{"formula": "BaPd2As2", "space_group": "P4/mmm", "property": "pair of antisites", "of": {"defect": "As and Pd on each other's sites", "charge": 0}, "method": {"name": "r²SCAN supercell, relaxed in a fixed cell", "program": "dft", "known_error": "It wasn't checked against measurement; in our tests larger cells changed it by up to 0.52 eV, and may change it by more where the two atoms aren't neighbours or leave their sites."}, "notes": ["Two nearby atoms of unlike elements, from among As, Ba and Pd, were exchanged in a supercell of 50 atoms that repeats every 11.4 Å, and all atoms were relaxed in the fixed cell."], "structure": {"cell": {"a": 4.376, "c": 5.822}, "sites": [["Ba", "1a", 0, 0, 0], ["Pd", "2e", 0, 0.5, 0.5], ["As", "2h", 0.5, 0.5, 0.2729]], "relaxed_in": "r²SCAN", "starting_structure": "a calculated one from the Materials Project"}, "values": {"energy_to_exchange_two_nearby_atoms_eV": 1.32}, "ground_state": {"method": "r²SCAN", "program": "dft", "energy_above_hull_meV_per_atom": 0, "magnetic_order": "none"}, "notes_on_the_results": {"notes": ["The cheapest pair that stays exchanged is As–Pd (2.56 Å), whose exchange takes 1.32 eV.", "The mean distance to the atoms that were nearest to each site goes from 2.57 to 2.92 Å with Pd on As's site (2 As and 3 Pd, which end at 2.41 to 3.51 Å) and from 2.56 to 2.87 Å with As on Pd's site (1 Pd and 3 As, which end at 2.41 to 3.34 Å). Those atoms are each site's nearest before the swap, and needn't be so afterwards. The distances that shorten by 0.4 Å or more, to under 3.6 Å, are 1 As–Pd from 3.18 to 2.44 Å and 2 As–Pd from 3.09 to 2.56 Å. In all, 1 As and 1 Pd move by 0.7 to 0.8 Å.", "A learned potential (PET-OMat) gave DFT its first guesses, and found no other low minimum by pushing the atoms around this pair, leaving aside any in which it goes back. Also relaxed: Ba–Pd (5.69 Å) from its first guess, 2.53 eV higher; Ba–Pd (5.69 Å) from a pushed guess, 2.71 eV higher. Part of that comparison is only on the relaxation's coarser k-points. Ba–Pd (3.64 Å) and As–Ba (3.48 Å) don't count, since on relaxing one of the two atoms goes back to its own site. A further pair was relaxed only with that potential, which puts As–Ba (5.24 Å) higher, though it can misrank them."]}, "run_times": {"this_property": ["The learned potential PET-OMat, relaxations of a supercell with an antisite pair, 2 runs (50 atoms): 43 s (3 defect positions) and 50 s (2 defect positions) on 16 vCPUs (Intel Xeon).", "r²SCAN relaxation in a fixed cell, 7 runs (50 atoms, 3×3×3 k-mesh): from 97 s (4 steps) to 9.1 min (33 steps) on 16 vCPUs (AMD EPYC), summing to 28 min.", "r²SCAN single point, 12 runs (50 atoms): from 2.2 min (3×3×3 k-mesh, spin-polarised) to 4.2 min (5×5×5 k-mesh) on 16 vCPUs (AMD EPYC), summing to 33 min.", "r²SCAN single point, 2 runs (5 atoms): 12 s (270 k-points) and 28 s (1,250 k-points) on 4 vCPUs (AMD EPYC).", "Together these used 17 vCPU-hours.", "Its runs, timed or not, include those on the perfect crystal."]}}